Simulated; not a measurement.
{"formula": "MnAmTeO6", "space_group": "C2/c", "property": "magnetic ordering temperature, exchange couplings and magnons", "method": {"name": "r²SCAN+U (U = 1.7 eV on Mn) fit to collinear orders' energies, with a classical Monte Carlo", "program": "The DFT code and UppASD 6.0.2", "known_error": "On oxides and fluorides with a U it was mostly too low, and came within a quarter of the measured ordering temperature for 7 of 9 in our first test but only 1 of 11 in a second, where it gave 0.1 to 2 times the measured one, and it was far too high for a ferromagnetic iodide."}, "notes": ["The couplings are from the energies of collinear orders, with the relaxed crystal held. 23 runs were made, in cells of up to 36 atoms. The k-meshes have 48 to 108 points.", "The Curie–Weiss temperature is much rougher than an ordering temperature, and can have the wrong sign where couplings compete.", "With a U the couplings and magnons may still be too strong. Classical spins order too low, which can hide that in the temperature.", "The remaining notes are on the crystal's structure and ground state.", "Nearly all the compounds of Am from which the hull is built are copies of like elements' compounds, so a missing competing phase is likelier than usual.", "A partly filled 5f shell has several states in r²SCAN, and a calculation can end in one that is up to 0.1 eV per atom above the lowest, with another gap and another ranking of the magnetic orders. In our tests against measurement, r²SCAN bound trivalent americium too weakly, by about 0.8 eV for each Am atom, and tetravalent by 0.4. So it can make americium divalent where it really isn't.", "The ground state's moments on americium are the spins alone, without the orbital moments that spin–orbit coupling brings. In trivalent americium, the usual kind, the orbital moment cancels the spin, so americium may really have no moment.", "r²SCAN puts the filled 5f levels of americium too high and the empty ones too low, so the real gap may be much wider than r²SCAN's, as it was by 1.5 to 2 eV in our tests of three dioxides.", "The ground state's two gaps alone don't show whether spin–orbit coupling has inverted the bands.", "With spin–orbit coupling a gap in r²SCAN+U is usually too narrow, unless the bands are inverted, so it needn't be nearer the real one than the gap without.", "r²SCAN+U can choose the wrong magnetic order, or give one to a crystal that really has none.", "With a U, an order of the d orbitals can distort a crystal far more than it really does."], "caution": "Some of these results are doubtful; see the notes after them.", "structure": {"cell": {"a": 5.333, "b": 8.778, "c": 10.124, "beta": 91.07}, "sites": [["Mn", "4e", 0, 0.3341, 0.25], ["Am", "4a", 0, 0, 0], ["Te", "4e", 0, 0.6701, 0.25], ["O", "8f", 0.1291, 0.4978, 0.856], ["O", "8f", 0.1579, 0.1849, 0.8643], ["O", "8f", 0.1926, 0.1811, 0.35]], "relaxed_in": "r²SCAN+U (U = 1.7 eV on Mn)", "starting_structure": "a guess, made by putting other elements into another crystal's structure, with its cell estimated from like compounds, by learned potentials and a fit to DFT's volumes"}, "values": {"curie_temperature_K": null}, "ground_state": {"method": "r²SCAN+U", "program": "dft", "energy_above_hull_meV_per_atom": 0, "magnetic_order": "ferromagnetic"}, "notes_on_the_results": {"notes": ["Because of the f moments of Am, none of the figures below is given as a value.", "They are fitted to E = −Σ J e·e over pairs of unit vectors, so a positive J favours parallel spins. There are 16 couplings, out to 7.7 Å, which take in those of longer bonds. Of the couplings, 2 are too small to tell from none, and taken as none. The fit has no separate term for 4 bonds within that reach, the shortest at 6.55 Å, so their couplings are either missing or taken in by others. The fit misses the energies by 0.04 meV per spin, where those energies span 25 meV per spin. The spins are Mn 4.0 and Am 6.0 μB, by the orders' net moments. Spin–orbit coupling is left out, and the functional describes the f moments of Am badly, so what follows may be far from the truth.", "The chief couplings in meV, each with the first atom's number of such neighbours: Mn–Am +2.29 (2 at 3.87 Å), +4.76 (2 at 3.92 Å), +4.82 (2 at 3.99 Å), +0.65 (2 at 6.37 Å); Am–Am +0.06 (2 at 5.06 Å), +0.16 (2 at 5.14 Å), +0.14 (2 at 5.33 Å), +0.93 (4 at 7.18 Å), +0.17 (2 at 7.28 Å); Mn–Mn +0.10 (4 at 5.14 Å), +0.63 (2 at 5.33 Å), +0.28 (2 at 5.84 Å), +0.07 (2 at 5.95 Å), +0.36 (2 at 7.75 Å).", "All of one atom's couplings add up to: Mn +28.1, Am +29.8 meV.", "In the model this order is stable against every small turn, so no spiral, canting or other order lies lower.", "In a classical Monte Carlo (UppASD) it orders at 87 K, against 112 K in mean field. The Curie–Weiss temperature is +106 K for these classical spins.", "Magnons, by UppASD's linear spin-wave theory without anisotropy: their band is 21 meV wide, and the stiffness D of ħω = Dq² is 38 meV Å², the geometric mean of three principal values that run from 34 to 48. That is an exchange stiffness A of 1.3 pJ/m.", "With the same couplings, quantum spins that all had one S would have mean-field and Curie–Weiss temperatures (S + 1)/S times as large as these classical ones. But the model's moments differ in size, and if the real spins do too, no such factor holds.", "The remaining notes are on the crystal's structure and ground state.", "The crystal's relaxation began in space group P-31c with 18 atoms in the primitive cell, and didn't keep that symmetry."]}, "run_times": {"this_property": ["r²SCAN+U single point, 23 runs (spin-polarised): from 22 s (18 atoms, 108 k-points) to 7.9 min (36 atoms, 54 k-points) on 16 vCPUs, summing to 51 min.", "UppASD, classical Heisenberg Monte Carlo temperature scan with the model's ground state and spin waves (4 spins and 40 couplings per cell, supercells of some thousands of spins): 22 s on 16 vCPUs (AMD EPYC).", "Together these used 14 vCPU-hours."]}}